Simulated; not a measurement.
{"material": "amorphous SiO₂/largely crystalline HfO₂ with an oxide layer of 50% Lu and 50% Pm", "family": "dipole layers between amorphous silica and largely crystalline hafnia", "design": {"dopant": "Lu", "codopant": "Pm", "share": 50}, "added_cations_1e14_per_cm2": {"Lu": 3.63, "Pm": 3.63}, "method": "Learned potentials made this structure. NEP89 quenched the two films, and PET-MAD relaxed them, and then, with every mass set to 25 u, melted the middle of the stack at 5000 K, held it at 3200 K for 4.5 ps, cooled it to 1400 K in 9 ps and then to 100 K, and relaxed it. r²SCAN in our DFT code at 500 eV (PAW, Γ point, dipole correction) then relaxed it for up to 12 steps, towards 0.12 eV/Å. Atoms tagged 0 stayed where the potentials put them, and those tagged 2 moved as one body. The undoped stacks' and crystalline oxides' values were calculated beforehand in our DFT code, with the same PAW files. A threshold shift is the vacuum step of a blank, which is the same stack with a layer of HfO₂, less this stack's. The learned potential is poor for open 4f shells, so it melted La in place of Pm, and only the DFT relaxation tells the two apart. There Pm is trivalent, with its 4f electrons held in the core, so their levels are left out of the gap.", "check_against_measurements": "This method missed its check: for six elements, differences between mean shifts were 0.32 V off, where 0.25 was allowed and predicting no change gives 0.44. That supports a large change's direction, and not its size. The other quantities are unchecked. No measured shift was compared for Lu. No measured shift was compared for Pm.", "limits": "There is no silicon channel, gate metal or fixed charge, and the layer was put at the interface by hand. The potentials have no explicit long-range electrostatics. PET-MAD's energies favour large dipoles more than r²SCAN's do, so it probably exaggerates differences between layers. The slab's free faces can set its gap. The melt's height is fixed by an assumed volume for each oxide, which the added thickness mostly repeats.", "note": "This is one small glass. Its step scatters from glass to glass by 0.6 to 1.2 V, depending on the layer, so only the mean of many is a prediction. A state's shares are as our DFT code divides it among the atoms, and another division would give other shares.", "caution": "Some of these results are doubtful; see the notes after them.", "zero_of_the_shifts": "The blank only adds HfO₂ to HfO₂, which should shift nothing, yet its vacuum step lies 0.26 ± 0.05 V from that of the stack with no layer, for an unknown cause. So the zero of these shifts is unsure by about that much, and those from the blank were mostly more negative than the measured ones.", "threshold_shift_of_all_cells_V": {"mean": -0.48, "standard_error": 0.073, "cells": 127, "mean_from_the_stack_with_no_layer": -0.215}, "r2SCAN": {"vacuum_step_hafnia_less_silica_eV": -0.405, "slab_gap_eV": 4.254, "highest_filled_state_shares": {"O": 0.94, "Si": 0.0, "Hf": 0.03, "Pm": 0.0, "Lu": 0.01}, "lowest_empty_state_shares": {"O": 0.62, "Si": 0.12, "Hf": 0.16, "Pm": 0.03, "Lu": 0.06}, "threshold_shift_V": -1.29, "largest_force_left_eV_per_angstrom": 0.118, "dopants": {"Lu": {"effective_coordination_number": 5.04, "oxygen_bond_angstrom": 2.195, "share_of_its_oxygens_on_Si": 0.29, "share_of_its_oxygens_on_Hf": 0.65}, "Pm": {"effective_coordination_number": 5.29, "oxygen_bond_angstrom": 2.378, "share_of_its_oxygens_on_Si": 0.39, "share_of_its_oxygens_on_Hf": 0.56}}, "Si_O_Si_bridges": 41, "oxygens_on_one_Si": 13, "O_O_bonds": 0}, "structure_from_the_learned_potentials": {"cell_angstrom": [10.5, 10.5, 29.0], "elements": "O O O O O Si Si O O O O O O O Si O O Si O O O Si Si Si Si O O Si O O O Si O Si O O O O O O O Si O O O Si O Si O O Si Si O O Si O Si O O Si Si O O O Si O Si O O Si O Si O O O O Hf Hf O Hf Hf O O O O O O O O Hf O O Hf Hf O Hf O Hf Hf O O O Hf O Hf Hf O Hf O Hf O O O O Hf O Hf Hf O Hf O Hf O Hf O O O O O O O O O O O O O O O Hf Hf Hf O O O Pm O O O O O O O Pm Lu Lu Lu Pm Pm O O Lu O O", "tags": "00010000110000011110000101110100111110010010011010111110110100111001111021121221221111122221212221111121122211212212122211121112221211222121211211111111111111111111", "positions_angstrom": [[8.595, 2.858, 5.033], [7.49, 2.323, 7.344], [4.572, 2.184, 7.628], [3.869, 4.244, 12.576], [8.938, 7.068, 8.285], [7.246, 3.088, 5.934], [4.482, 1.883, 6.039], [7.182, 4.684, 6.217], [7.626, 1.138, 11.365], [5.106, 10.326, 9.1], [0.291, 10.341, 7.698], [3.583, 8.041, 5.581], [9.866, 8.601, 5.992], [5.073, 6.066, 6.146], [10.054, 2.414, 5.636], [9.52, 3.777, 11.872], [3.495, 8.434, 14.472], [4.569, 1.411, 9.07], [3.124, 6.5, 11.603], [5.875, 2.416, 5.355], [7.478, 7.368, 6.183], [3.532, 6.531, 6.185], [8.811, 2.454, 8.266], [4.379, 9.809, 14.471], [6.568, 6.095, 6.72], [8.745, 3.735, 9.27], [3.03, 0.886, 9.474], [10.404, 2.892, 15.159], [2.935, 6.519, 7.706], [3.245, 4.586, 9.795], [10.207, 0.818, 5.298], [3.209, 9.513, 6.169], [1.85, 10.493, 16.328], [10.207, 9.07, 11.573], [1.428, 4.473, 11.625], [7.692, 0.998, 18.192], [9.038, 1.153, 9.153], [2.65, 5.409, 5.372], [6.499, 6.269, 8.341], [10.277, 5.821, 13.348], [4.184, 0.282, 5.794], [2.167, 3.931, 5.913], [1.452, 6.378, 9.574], [8.343, 9.506, 7.81], [10.048, 2.59, 7.246], [7.698, 6.785, 9.28], [5.807, 1.91, 12.854], [9.527, 10.202, 8.708], [8.328, 5.876, 10.611], [0.786, 3.398, 5.209], [2.972, 4.857, 11.404], [0.252, 4.44, 12.728], [9.894, 9.34, 10.008], [3.025, 8.682, 10.221], [2.116, 7.413, 10.687], [2.064, 4.099, 7.547], [3.532, 9.826, 9.219], [3.437, 0.517, 13.835], [1.741, 9.798, 5.574], [8.423, 4.159, 10.796], [8.673, 8.107, 7.016], [3.147, 9.31, 7.771], [0.95, 8.03, 11.604], [5.875, 9.623, 13.922], [7.777, 7.23, 11.742], [3.262, 2.797, 5.508], [2.335, 5.307, 8.618], [7.148, 7.869, 10.358], [5.318, 2.242, 10.194], [6.424, 2.182, 11.396], [10.432, 10.335, 12.495], [0.245, 10.005, 6.108], [3.762, 2.694, 23.9], [5.198, 1.192, 17.95], [1.158, 6.052, 16.027], [1.32, 2.693, 23.961], [1.525, 1.014, 19.871], [2.469, 4.442, 23.535], [8.969, 7.942, 21.946], [7.194, 3.771, 15.788], [10.381, 6.192, 22.436], [9.01, 9.697, 23.896], [6.76, 1.814, 15.624], [6.949, 6.63, 12.906], [7.134, 6.386, 19.247], [0.391, 8.769, 15.022], [5.014, 2.864, 20.333], [9.009, 2.696, 23.899], [6.568, 2.694, 23.953], [2.468, 0.942, 23.534], [6.249, 0.945, 22.135], [6.822, 5.996, 16.068], [7.715, 4.444, 23.528], [3.289, 1.099, 17.289], [1.32, 9.69, 23.959], [10.383, 2.694, 22.43], [8.972, 0.95, 21.943], [8.975, 1.027, 19.774], [6.916, 8.379, 19.67], [0.395, 9.816, 20.439], [10.14, 8.219, 17.574], [0.046, 0.8, 18.451], [2.468, 7.941, 23.536], [8.977, 3.681, 14.965], [5.634, 6.207, 17.63], [5.131, 6.194, 22.426], [6.245, 4.445, 22.136], [7.716, 7.943, 23.528], [4.322, 7.71, 18.057], [2.282, 4.507, 16.707], [3.721, 0.945, 21.949], [6.973, 3.745, 11.29], [6.569, 6.195, 23.952], [3.762, 9.697, 23.906], [6.575, 10.486, 16.783], [3.72, 7.948, 21.949], [10.385, 8.05, 19.51], [7.718, 0.945, 23.526], [0.997, 0.943, 22.145], [10.384, 9.692, 22.43], [2.664, 2.313, 18.85], [6.306, 2.612, 18.793], [5.087, 4.338, 18.238], [5.131, 2.694, 22.427], [10.497, 2.42, 20.356], [2.842, 10.151, 18.99], [7.595, 3.904, 17.778], [0.995, 4.445, 22.149], [1.322, 6.192, 23.967], [3.764, 6.194, 23.903], [5.282, 9.375, 20.303], [6.57, 9.695, 23.954], [1.786, 7.673, 19.194], [2.317, 4.964, 18.575], [8.966, 4.45, 21.944], [3.718, 4.448, 21.946], [9.01, 6.193, 23.908], [0.623, 3.339, 16.508], [0.997, 7.938, 22.147], [3.563, 8.29, 19.778], [5.13, 9.695, 22.43], [3.743, 4.406, 19.802], [8.537, 9.439, 19.765], [6.247, 7.945, 22.137], [5.634, 4.16, 14.626], [4.94, 6.26, 14.049], [8.924, 8.247, 12.245], [8.177, 9.897, 15.724], [0.804, 3.368, 13.849], [3.914, 5.876, 16.208], [3.314, 2.743, 16.032], [10.031, 6.206, 20.221], [7.811, 2.697, 20.123], [2.328, 7.976, 16.622], [8.555, 4.749, 19.748], [10.081, 10.208, 16.659], [1.335, 10.434, 14.132], [9.636, 6.901, 15.228], [7.778, 0.489, 13.575], [4.514, 6.239, 20.25], [4.572, 10.233, 16.075], [4.271, 2.666, 14.009], [10.238, 1.275, 14.982], [6.66, 8.699, 17.78]]}, "structure_after_r2SCAN": {"cell_angstrom": [10.5, 10.5, 29.0], "elements": "O O O O O Si Si O O O O O O O Si O O Si O O O Si Si Si Si O O Si O O O Si O Si O O O O O O O Si O O O Si O Si O O Si Si O O Si O Si O O Si Si O O O Si O Si O O Si O Si O O O O Hf Hf O Hf Hf O O O O O O O O Hf O O Hf Hf O Hf O Hf Hf O O O Hf O Hf Hf O Hf O Hf O O O O Hf O Hf Hf O Hf O Hf O Hf O O O O O O O O O O O O O O O Hf Hf Hf O O O Pm O O O O O O O Pm Lu Lu Lu Pm Pm O O Lu O O", "tags": "00010000110000011110000101110100111110010010011010111110110100111001111021121221221111122221212221111121122211212212122211121112221211222121211211111111111111111111", "positions_angstrom": [[8.595, 2.858, 5.033], [7.49, 2.323, 7.344], [4.572, 2.184, 7.628], [3.811, 4.24, 12.559], [8.938, 7.068, 8.285], [7.246, 3.088, 5.934], [4.482, 1.883, 6.039], [7.182, 4.684, 6.217], [7.624, 1.17, 11.374], [5.101, 10.316, 9.088], [0.291, 10.341, 7.698], [3.583, 8.041, 5.581], [9.866, 8.601, 5.992], [5.073, 6.066, 6.146], [10.054, 2.414, 5.636], [9.497, 3.718, 11.785], [3.582, 8.2, 14.402], [4.568, 1.4, 9.066], [3.067, 6.496, 11.601], [5.875, 2.416, 5.355], [7.478, 7.368, 6.183], [3.532, 6.531, 6.185], [8.811, 2.454, 8.266], [4.321, 9.66, 14.348], [6.568, 6.095, 6.72], [8.677, 3.749, 9.235], [3.031, 0.881, 9.479], [10.243, 2.822, 15.061], [2.935, 6.519, 7.706], [3.235, 4.59, 9.791], [10.207, 0.818, 5.298], [3.209, 9.513, 6.169], [1.73, 10.295, 16.224], [10.113, 9.025, 11.56], [1.383, 4.456, 11.599], [7.5, 0.845, 18.092], [9.055, 1.157, 9.153], [2.65, 5.409, 5.372], [6.499, 6.269, 8.341], [10.172, 5.767, 13.284], [4.184, 0.282, 5.794], [2.167, 3.931, 5.913], [1.429, 6.375, 9.555], [8.343, 9.506, 7.81], [10.048, 2.59, 7.246], [7.694, 6.784, 9.279], [5.716, 1.862, 12.812], [9.527, 10.202, 8.708], [8.272, 5.859, 10.605], [0.786, 3.398, 5.209], [2.919, 4.861, 11.391], [0.183, 4.399, 12.682], [9.851, 9.296, 9.984], [3.005, 8.67, 10.21], [2.072, 7.416, 10.68], [2.064, 4.099, 7.547], [3.528, 9.819, 9.224], [3.324, 0.318, 13.692], [1.741, 9.798, 5.574], [8.364, 4.141, 10.774], [8.673, 8.107, 7.016], [3.147, 9.31, 7.771], [0.909, 8.045, 11.59], [5.823, 9.61, 13.793], [7.672, 7.201, 11.738], [3.262, 2.797, 5.508], [2.335, 5.307, 8.618], [7.108, 7.862, 10.336], [5.324, 2.247, 10.163], [6.399, 2.173, 11.394], [10.274, 10.316, 12.453], [0.245, 10.005, 6.108], [3.558, 2.579, 23.745], [5.04, 1.094, 17.795], [1.0, 5.96, 15.948], [1.116, 2.578, 23.806], [1.346, 0.906, 19.742], [2.265, 4.328, 23.38], [8.765, 7.828, 21.791], [7.054, 3.653, 15.675], [10.177, 6.077, 22.281], [8.806, 9.583, 23.741], [6.71, 1.679, 15.516], [6.791, 6.591, 12.851], [6.962, 6.24, 19.118], [0.31, 8.658, 14.869], [4.82, 2.737, 20.179], [8.805, 2.582, 23.744], [6.364, 2.58, 23.798], [2.264, 0.828, 23.379], [6.045, 0.83, 21.98], [6.614, 5.898, 15.903], [7.511, 4.329, 23.372], [3.135, 0.957, 17.188], [1.116, 9.576, 23.804], [10.179, 2.58, 22.275], [8.768, 0.836, 21.788], [8.802, 0.894, 19.632], [6.749, 8.222, 19.589], [0.199, 9.698, 20.28], [9.85, 8.045, 17.392], [-0.133, 0.672, 18.305], [2.264, 7.826, 23.381], [8.818, 3.588, 14.795], [5.462, 6.145, 17.493], [4.927, 6.08, 22.271], [6.041, 4.33, 21.981], [7.512, 7.829, 23.373], [4.1, 7.62, 17.874], [2.112, 4.396, 16.598], [3.517, 0.83, 21.794], [6.922, 3.752, 11.309], [6.365, 6.08, 23.797], [3.558, 9.582, 23.751], [6.438, 10.324, 16.679], [3.516, 7.834, 21.794], [10.206, 7.931, 19.314], [7.514, 0.83, 23.371], [0.793, 0.829, 21.99], [10.18, 9.577, 22.274], [2.45, 2.202, 18.681], [6.13, 2.498, 18.666], [4.945, 4.254, 18.11], [4.927, 2.58, 22.272], [10.305, 2.314, 20.205], [2.698, 10.08, 18.895], [7.454, 3.775, 17.637], [0.791, 4.33, 21.994], [1.118, 6.077, 23.812], [3.56, 6.08, 23.748], [5.103, 9.242, 20.144], [6.366, 9.58, 23.799], [1.596, 7.645, 18.907], [2.155, 4.867, 18.457], [8.762, 4.336, 21.789], [3.514, 4.334, 21.791], [8.806, 6.079, 23.752], [0.404, 3.288, 16.432], [0.793, 7.824, 21.992], [3.372, 8.186, 19.603], [4.926, 9.581, 22.275], [3.589, 4.311, 19.653], [8.352, 9.304, 19.615], [6.043, 7.831, 21.982], [5.424, 3.973, 14.622], [4.865, 6.083, 14.022], [8.861, 8.164, 12.224], [8.041, 9.761, 15.61], [0.709, 3.298, 13.793], [3.73, 5.76, 16.081], [3.086, 2.593, 15.899], [9.865, 6.106, 20.063], [7.628, 2.573, 19.991], [2.252, 7.812, 16.4], [8.397, 4.611, 19.595], [9.948, 10.061, 16.538], [1.21, 10.386, 14.049], [9.579, 6.858, 15.158], [7.623, 0.48, 13.585], [4.342, 6.154, 20.089], [4.457, 10.129, 15.94], [4.082, 2.539, 13.912], [10.086, 1.201, 14.903], [6.459, 8.52, 17.687]]}, "notes_on_the_results": {"known_limit": "Where our DFT code holds a lanthanide's 4f shell in the core, it uses pslibrary's PAW files with an added f projector. That projector was set by agreement with VASP, so a repeat in VASP isn't wholly independent. "}, "run_times": ["melt and quench of 2 cells with the learned potential PET-MAD, 64 runs (164 atoms): 2,799 to 5,466 s each on 4 vCPUs (AMD EPYC, Intel Xeon).", "r²SCAN relaxation in our DFT code, 128 runs (164 atoms): 192 to 1,588 s each on 16 vCPUs (AMD EPYC, Intel Xeon).", "HSE06 single point in our DFT code, 4 runs (164 atoms): 889 to 1,066 s each on 16 vCPUs (Intel Xeon)."]}